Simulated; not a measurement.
{"formula": "BaAu2Zn2", "space_group": "I4/mmm", "property": "orbital make-up of the electronic states", "method": {"name": "r²SCAN, with Löwdin's projections of the states", "program": "our DFT code", "known_error": "In our tests on 61 crystals, our DFT code and VASP agreed within 0.05 eV on a centre and 1 point on a share nine times in ten, but another choice of orbitals often changes a share by 10 to 60% of itself, and typically moves a centre by 0.1 eV, or by 0.3 for an early metal's d and 0.7 for a metal's p."}, "notes": ["Our DFT code projects the states on free atoms' orbitals, made orthogonal by Löwdin's method, and our own script averages over energy, so counts and shares are approximate.", "A shell's centre is the mean energy of the middle 80% of its filled states, over all its element's atoms, and its marks are the means around their 10% and 90% points. Its count includes its share of the bonds, so a formally empty shell has one too.", "In our tests against measurement (in arXiv:1505.05245 and arXiv:2007.11150), r²SCAN put the d states of Zn and Cd 1.6 to 3.2 eV too high.", "Energies are from the Fermi level, and states are counted down to −12 eV, or −17 for Ba 5p and Zn 3d. A shell may have gaps between its marks, so its centre is a mean and needn't be a level. Weight in a distant band can pull a mark far out, and the centre too.", "Densities of states are of both spins, and are converged to about 5%, except beside narrow peaks and in dips. Those at the Fermi level are averaged over about 0.1 eV, so beside a steep edge they take in its tail.", "The empty d shell of Ba is projected on for the shares, and not for the counts.", "The d shell of Ba is wide enough to take in part of the neighbours' states, so its weight at the Fermi level can be too high.", "These states are calculated without spin–orbit coupling, which would split Au 5d and Ba 5p."], "caution": "Some of these results are doubtful; see the notes after them.", "values": {"filled_shells": {"Ba 5p": {"electrons_per_atom": 6.0, "centre_eV": -13.75, "lower_mark_eV": -13.9, "upper_mark_eV": -13.5}, "Au 5d": {"electrons_per_atom": 9.8, "centre_eV": -4.75, "lower_mark_eV": -6.0, "upper_mark_eV": -3.9}, "Zn 3d": {"electrons_per_atom": 10.0, "centre_eV": -7.49, "lower_mark_eV": -7.7, "upper_mark_eV": -6.8}}, "states_at_the_fermi_level_per_eV_per_atom": 0.41, "mean_states_per_eV_per_atom_in_ranges_from_the_fermi_level": {"−1.5 to 0 eV": 0.32, "−0.3 to 0 eV": 0.44, "0 to 0.3 eV": 0.41, "0 to 1.5 eV": 0.5}, "shares_at_the_fermi_level_percent": {"Ba 5d": 33, "Au 5d": 5, "the rest": 62}, "states_at_the_fermi_level_per_eV_per_atom_of_its_element": {"Ba 5d": 0.67, "Au 5d": 0.054, "Zn 3d": 0.004}}, "structure": {"cell": {"a": 4.463, "c": 11.475}, "sites": [["Ba", "2a", 0, 0, 0], ["Au", "4e", 0, 0, 0.3723], ["Zn", "4d", 0, 0.5, 0.25]], "relaxed_in": "r²SCAN", "starting_structure": "a calculated one from the Open Quantum Materials Database"}, "ground_state": {"method": "r²SCAN", "program": "our DFT code", "energy_above_hull_meV_per_atom": 13, "magnetic_order": "none"}, "notes_on_the_results": {"notes": ["Within 1.5 eV of the Fermi level the density of states, per eV and atom and averaged over about 0.1 eV, is highest (0.67) at +0.60 eV. Within 1.5 eV of the Fermi level it is lowest (0.24) at −1.15 eV.", "The rest of the states lies in shells that aren't named, such as most elements' outer s, or in no orbital, as between the atoms. At the Fermi level it is so large that the named shells are a poor description. Most metals' empty p shells aren't projected on, so their neighbours' counts and shares take in part of that weight."]}, "run_times": {"this_property": ["Our DFT code, r²SCAN single point with density of states, 2 runs (5 atoms, 9×9×9 k-mesh, 16×16×16 k-mesh for the density of states): 37 to 39 s each on 4 vCPUs (AMD EPYC).", "Of these, the runs added for the analysis of the shells (methods run: r²SCAN) used 2.5 vCPU-minutes.", "Of these, the runs added for the analysis of the Fermi level (methods run: r²SCAN) used 2.6 vCPU-minutes.", "A calculation may also rest on runs that weren't added for it."]}}